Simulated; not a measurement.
{"formula": "Sr2O(CN2)", "space_group": "R-3m", "property": "point defect", "of": {"defect": "Ho on Sr's site"}, "method": {"name": "r²SCAN supercell at one k-point, searched from several starting structures in PBEsol, corrected for its size, and set against HSE06's band edges, with the 4f electrons of Ho held in the core, as many as Ho³⁺ has", "program": "VASP 6.6.1, with our DFT code for the band edges and the permittivity, and pydefect 0.10.1 for the correction", "known_error": "This sort of defect wasn't checked systematically, but donors' levels deeper than 0.1 eV were 0.4 eV from measured ones on average, and anion vacancies' 0.6 eV; any level at which the 4f shell of Ho gains or loses an electron is missing, and so is any charge that needs one; formation energies were 0.5 eV off for Schottky and Frenkel pairs, nearly all in halides, and a like calculation of neutral oxygen vacancies was 0.8 eV off."}, "notes": ["Charges from +1 to −1 were calculated, in a supercell of 48 atoms whose images lie 9.9 Å apart. There, at one mean-value k-point, away from Γ, VASP relaxed eleven defect structures with PBEsol, and then, with r²SCAN, the best at each charge that the defect held. A relaxation stops, often at its first step in the second functional, once it is predicted to gain under 4 meV more in the first or 8 meV in the second, and that gain is counted. One that runs out of steps may have up to 50 meV left. The size correction (after Kumagai and Oba) uses a static permittivity of 10.6 to 11.8 by axis.", "The 4f electrons of Ho are held in the core, so any band edge, level or trapping that they would bring is left out.", "This Ho has its usual valence at a charge of +1, so at −1 the last electrons may be trapped on the host's atoms beside it. Only the nearest neighbours are listed, so longer bonds may be left out. HSE06 often makes so wide a gap too narrow, by a few tenths of an eV or, in the widest, by over 2 eV, so levels may lie further from one edge or both than is given, and one just inside the true gap may be missed. The edges' error also passes into the formation energies of charged states, and of those with a shallow or localised carrier.", "The remaining notes are on the crystal's structure and ground state.", "The gap in r²SCAN is typically 20 to 30% too narrow, by our tests."], "caution": "Some of these results are doubtful; see the notes after them.", "values": {"host_band_gap_eV": 4.91, "stable_charges": [1, -1], "further_charges_may_be_stable": true, "transition_levels": [{"charges": "+1/-1", "above_valence_band_eV": 4.64, "below_conduction_band_eV": 0.28}], "formation_energy_with_fermi_level_at_valence_band_top_eV": {"+1": -2.38, "-1": 6.89}, "formation_energy_with_fermi_level_in_mid_gap_eV": 0.07, "growth_for_these_energies": {"favours_the_defect": "most", "chemical_potentials_from_elements_at_0_K_eV": {"Ho": -2.69, "Sr": -1.13}, "in_equilibrium_with": ["the phases into which the crystal would decompose, in its place", "elemental C", "solid SrO from the Materials Project", "solid SrCN₂ from the Materials Project", "solid HoN from the Materials Project", "solid SrHo₂O₄ from the Materials Project"]}}, "structure": {"cell": {"a": 3.806, "c": 24.217}, "sites": [["Sr", "6c", 0, 0, 0.2268], ["C", "3a", 0, 0, 0], ["O", "3b", 0, 0, 0.5], ["N", "6c", 0, 0, 0.0507]], "relaxed_in": "r²SCAN", "starting_structure": "a calculated one, made by putting other elements into a structure from the Materials Project or the Crystallography Open Database and relaxing it with the learned potential PET-OMat"}, "ground_state": {"method": "r²SCAN", "program": "our DFT code", "energy_above_hull_meV_per_atom": 27, "magnetic_order": "none"}, "notes_on_the_results": {"notes": ["Aligned by the mean electrostatic potential, HSE06's valence-band top lies 0.56 eV below r²SCAN's, and its conduction-band bottom 0.32 eV above r²SCAN's, whose gap is 4.03 eV with the supercell's settings. Unless it is said below, a deep level stays put while those edges move, so its depth changes by that edge's shift.", "The level (+1/−1) is where those two charges cross, but the charge 0 may be stable between them, since the search for a trapped electron found only one that has at most a quarter of its orbital on any one atom, and whose depth this method can't give. Such a carrier can still be a small polaron that one atom shares with its neighbours. By r²SCAN or r²SCAN+rVV10, with the self-interaction taken out, most that we examined had over two thirds of their orbital on seven atoms. The charge of −1 may not be stable at all, since the state at a charge of 0 may lie lower.", "At a charge of +1, it has 3 O at 2.28 Å and 3 N at 2.43 Å, where Sr had 3 N at 2.58 Å and 3 O at 2.64 Å. At a charge of −1, it has 3 N at 2.23 to 2.41 Å, 1 C at 2.43 Å and 2 O at 2.46 Å, where Sr had 3 N at 2.58 Å and 3 O at 2.64 Å (of which 1 O is now 3.35 Å away), and lies 0.5 Å off the site.", "These energies put the crystal 27 meV per atom above its competing phases of other formulas, which is within the functional's error, so it is taken as level with them, which narrows the chemical potentials' range or fixes them.", "These further numbers aren't settled. At a charge of 0 the search for a trapped electron found one that is bound by 0.58 eV, but only 20% of it lies on its leading atom. The distortion that traps the electron costs 1.00 eV, so that its light would peak at 3.34 eV.", "N₂ and O₂ are taken as no richer than at 1000 K and 1 bar, and all else is at 0 K. With the Fermi level less than 2.38 eV above the valence-band top its energy is below zero, so it would form until it had pushed the Fermi level back."]}, "run_times": {"this_property": ["Our DFT code, r²SCAN single point (6 atoms, 100 k-points): 4 s on 4 vCPUs (AMD EPYC).", "Our DFT code, HSE06 single point with band energies (6 atoms, 50 k-points, bands at 2 k-points): 16 s on 16 vCPUs (AMD EPYC).", "Our DFT code, r²SCAN single point with band energies (6 atoms, 256 k-points, bands at 4 k-points): 6 s on 4 vCPUs (AMD EPYC).", "Our DFT code, r²SCAN DFPT Γ-point phonons, permittivity and Born charges with their ground state (6 atoms, 100 k-points, further k-points of its own for the field's response): 22 s on 4 vCPUs (AMD EPYC).", "pydefect, finite-size charge corrections, 17 runs: 2 to 5 s each on 4 vCPUs, summing to 43 s.", "Its runs, timed or not, include those on the perfect crystal, and any on an element, but not those behind its hull of competing phases."]}}